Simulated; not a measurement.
{"formula": "Cs2AgI", "space_group": "Cmcm", "property": "relaxed structure and formation energy", "method": {"name": "r²SCAN+rVV10", "program": "dft"}, "notes": ["The values with spin–orbit coupling rest on a further run, with no atom moved. All the others leave it out.", "The hull is built from a list of measured and predicted phases of these elements, in the same method. Most of those were relaxed by a learned potential and then loosely by DFT, which in a few left the potential's cell as it was.", "In our tests the cohesive energies of 22 transition metals missed by 0.4 eV per atom on average, and a compound carries its elements' errors in proportion.", "A label such as Cs1 counts that element's sites, in the structure's order.", "The formation energy is relative to bcc Cs, fcc Ag and solid I₂.", "Our list of phases has no other structure of this formula, so none was compared.", "r²SCAN+rVV10 puts Cu's and Ag's filled d levels too high, so such a compound's gap is typically 0.6 to 1.1 eV too narrow, and can close."], "caution": "Some of these results are doubtful; see the notes after them.", "values": {"formation_energy_eV_per_atom": -0.81, "energy_above_hull_meV_per_atom": 91, "cohesive_energy_eV_per_atom": 2.36, "band_gap_eV": 0.0, "states_at_fermi_level_per_eV_per_atom": 0.11, "unenhanced_sommerfeld_coefficient_mJ_per_K2_per_mol_of_atoms": 0.26, "density_g_per_cm3": 4.15, "volume_Å3_per_atom": 50.12, "magnetic_order": "none", "formation_energy_with_spin_orbit_eV_per_atom": -0.803, "band_gap_with_spin_orbit_eV": 0.0, "states_at_fermi_level_with_spin_orbit_per_eV_per_atom": 0.11, "dimensions_of_bonding": 3, "is_polar": false, "nearest_neighbours_Å": {"Ag–Ag": 2.88, "Cs–Ag": 3.61, "Cs–I": 3.74}, "neighbours": {"Cs1": "6 Ag (2 at 3.61 and 4 at 3.90 Å) and 1 I at 3.74 Å", "Cs2": "5 I (4 at 3.77 and 1 at 3.82 Å)", "Ag": "2 Ag at 2.88 Å (127° apart) and 6 Cs (2 at 3.61 and 4 at 3.90 Å)", "I": "6 Cs (1 at 3.74, 4 at 3.77 and 1 at 3.82 Å) [ICs₆ octahedron, angles 83 to 97°]"}, "lowest_mixture_of_other_formulas": [{"formula": "CsI", "space_group": "Pm-3m", "share_of_atoms": 0.5, "formation_energy_eV_per_atom": -1.802, "structure_is_from": "the Materials Project"}, {"formula": "Ag", "share_of_atoms": 0.25}, {"formula": "Cs", "share_of_atoms": 0.25}], "energy_above_that_mixture_meV_per_atom": 91}, "structure": {"cell": {"a": 5.436, "b": 28.615, "c": 5.156}, "sites": [["Cs", "4c", 0, 0.0604, 0.25], ["Cs", "4c", 0, 0.3247, 0.25], ["Ag", "4c", 0, 0.4774, 0.25], ["I", "4c", 0, 0.1913, 0.25]], "relaxed_in": "r²SCAN+rVV10", "before_relaxation": {"source": "a calculated one from the Alexandria database", "space_group": "Cmcm", "cell": {"a": 5.488, "b": 29.885, "c": 5.351}, "sites": [["Cs", "4c", 0, 0.0607, 0.25], ["Cs", "4c", 0, 0.3204, 0.25], ["Ag", "4c", 0, 0.4768, 0.25], ["I", "4c", 0, 0.189, 0.25]]}}, "notes_on_the_results": {"notes": ["DFT reaches this structure both by itself and after a learned potential has taken the relaxation's first steps. No distortion of lower symmetry was looked for, except any that an order of spins or orbitals brings, so the crystal may be unstable against one.", "The states at the Fermi level are averaged over about 0.1 eV. Its bands overlap so little that this average may be what gives it most of them, so they and the Sommerfeld coefficient are only rough.", "No moments survive from a start with parallel spins.", "Any gap is under 0.05 eV, as the valence and conduction bands touch or nearly do.", "With spin–orbit coupling it has no gap, as the valence and conduction bands touch. Without it there is none, as they touch."], "on_the_method": {"known_error": "On compounds with a large volume per atom in our tests, it missed measured formation enthalpies by 0.06 eV per atom and volumes by 1.7% on average. Its competing phases and elements may have used any of our builds. Put on one zero, their energies agreed within 0.13 meV per atom in nine of ten, but about one magnetic run in fifty ended in another state."}}, "run_times": {"relaxation_and_ground_state": ["The learned potential PET-MAD, first guess at the structure, which DFT may not use (8 atoms): 12 s on 4 vCPUs (AMD EPYC).", "r²SCAN+rVV10 single point, 5 runs (8 atoms): from 15 s (80 k-points, light settings) to 32 s (160 k-points) on 4 vCPUs (Intel Xeon), summing to 2.0 min.", "r²SCAN+rVV10 relaxation, 3 runs (8 atoms): from 12 s (42 k-points, 6 steps) to 40 s (270 k-points, 5 steps) on 16 vCPUs (Intel Xeon), summing to 68 s.", "r²SCAN+rVV10 relaxation (8 atoms, 36 k-points, 5 steps): 26 s on 4 vCPUs (Intel Xeon).", "r²SCAN+rVV10 single point with band energies, 4 runs (8 atoms, 120 k-points): from 10 s (bands at 28 k-points) to 35 s (bands at 349 k-points) on 16 vCPUs (Intel Xeon), summing to 84 s.", "r²SCAN+rVV10 single point with density of states (8 atoms, 60 k-points, 480-point k-mesh for the density of states): 20 s on 16 vCPUs (Intel Xeon).", "r²SCAN+rVV10+SOC single point with density of states (8 atoms, 60 k-points, 480-point k-mesh for the density of states): 3.9 min on 16 vCPUs (Intel Xeon).", "r²SCAN+rVV10+SOC single point with band energies (8 atoms, 60 k-points, bands at 14 k-points): 18 s on 16 vCPUs (Intel Xeon).", "Together these used 2.0 vCPU-hours."]}}